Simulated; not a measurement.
{"formula": "Ba2MgWO6", "space_group": "Fm-3m", "property": "the electronic and static permittivities, Born charges and optical vibrations at Γ", "method": {"name": "the dielectric response, starting from the crystal as relaxed in revPBE+D3", "program": "our DFT code", "run_in": "revPBE+D3", "as_run": ["Our DFT code calculated the response to a field and the vibrations at Γ by perturbation theory in revPBE+D3, for the relaxed crystal."], "by_quantity": ["birefringence: revPBE+D3, of the electrons alone, at long wavelengths; in size", "refractive index: revPBE+D3, of the electrons alone, at long wavelengths"], "in_general": "Perturbation theory gives the electronic permittivity and, except in most magnets, the Born charges. Where it can't take the ground state's functional, another stands in. Harmonic vibrations give the ions' part. Against measurements, r²SCAN's electronic permittivity was typically 5% off (HSE06's 2%), at worst 31% high or 66% low, and the top frequency 3%. Across 120 crystals, r²SCAN's static permittivity was typically 4% off below 20, and 21% above. Our DFT code gives the electrons' response and force constants. A repeat uses VASP. Our own scripts take slopes where runs give only forces or Berry phases, impose symmetry and sum rules, find the modes, and apply Gonze and Lee's formulas."}, "notes": ["Our DFT code calculated the response to a field and the vibrations at Γ by perturbation theory in revPBE+D3, for the relaxed crystal."], "structure": {"cell": {"a": 8.121}, "sites": [["Ba", "8c", 0.25, 0.25, 0.25], ["Mg", "4a", 0, 0, 0], ["W", "4b", 0.5, 0.5, 0.5], ["O", "24e", 0.261, 0, 0]], "relaxed_in": "revPBE+D3", "starting_structure": "a measured one from the Crystallography Open Database"}, "values": {"electronic_permittivity": 4.52, "static_permittivity": 22.0, "refractive_index": 2.125, "birefringence": 0, "lowest_optical_vibration_at_Γ_in_cm⁻¹": 117, "highest_vibration_at_Γ_without_the_longitudinal_shift_in_cm⁻¹": 796, "highest_vibration_at_Γ_with_the_longitudinal_shift_in_cm⁻¹": 796}, "notes_on_the_results": {"notes": ["Electronic permittivity ε∞, with the ions held: 4.52. Well below the gap and above the vibrations, the mean gives a refractive index of 2.125.", "Born charges in e, as means over directions: Ba +2.84, Mg +2.91, W +6.44, O −2.51 (principal values −3.68, −1.92 and −1.92).", "Static permittivity, with the ions free and the cell held: 22.0. Of the 17.5 that the ions add to the mean, 9.67 comes from the vibration at 283 cm⁻¹ (kinetic energy 54% O, 33% Mg and 13% W) and 6.79 from that at 129 cm⁻¹ (52% Ba, 29% W and 18% O). The polar vibrations' mean frequency, weighted by what each adds and taken over inverse squares, is 182 cm⁻¹.", "Optical vibrations at Γ, without the longitudinal shift, in cm⁻¹: 117 (×3), 123 (×3), 129* (×3), 259 (×3), 283* (×3), 324* (×3), 427 (×3), 552 (×2), 587* (×3), 796. Those marked * are infrared-active. The lowest one's kinetic energy is 100% Ba, and the highest one's 100% O. With the field that a long polar wave brings, the polar vibrations reach 693 cm⁻¹ at most, so the highest frequency is still the 796 of one that isn't polar."]}, "run_times": {"this_calculation": ["Our DFT code, revPBE+D3 DFPT Γ-point phonons, permittivity and Born charges with their ground state (10 atoms, 5×5×5 k-mesh, 6×6×6 k-mesh for the field's response in a reduced basis): 91 s on 4 vCPUs (AMD EPYC)."]}}